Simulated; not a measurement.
{"formula": "Li8Zn2Ge3", "space_group": "R-3c", "property": "electric field gradients and quadrupole couplings", "method": {"name": "r²SCAN", "program": "dft", "known_error": "In our tests on 74 crystals, 83 quadrupole couplings of various elements lay typically 10% from the measured ones, and within 25% four times in five, though small ones can be far off."}, "notes": ["The gradients are for atoms at rest. Vzz is the tensor's principal value of largest size. A coupling is the size of eQVzz/h, for the isotope's tabulated quadrupole moment Q (Stone, IAEA, INDC(NDS)-0833, 2021). A site's number counts its element's sites in the structure's order.", "The remaining notes are on the crystal's structure and ground state.", "A measured crystal that otherwise matches it is reported with a distortion to a lower symmetry, which the calculated one lacks."], "caution": "Some of these results are doubtful; see the notes after them.", "structure": {"cell": {"a": 7.485, "c": 24.273}, "sites": [["Li", "12c", 0, 0, 0.1998], ["Li", "36f", 0.0041, 0.3547, 0.1959], ["Zn", "12c", 0, 0, 0.082], ["Ge", "18e", 0.6741, 0, 0.25]], "relaxed_in": "r²SCAN", "starting_structure": "a measured one from the Crystallography Open Database"}, "values": {"sites": {"Li1": {"Vzz_1e21_V_per_m2": 0.1, "asymmetry": 0.0, "isotope": "7Li", "quadrupole_coupling_size_MHz": 0.097, "highest_NQR_line_MHz": 0.049}, "Li2": {"Vzz_1e21_V_per_m2": -0.05, "asymmetry": 0.5, "isotope": "7Li", "quadrupole_coupling_size_MHz": 0.052, "highest_NQR_line_MHz": 0.027}, "Zn": {"Vzz_1e21_V_per_m2": 9.34, "asymmetry": 0.0, "Vzz_axis": "along c", "isotope": "67Zn", "quadrupole_coupling_size_MHz": 27.6, "highest_NQR_line_MHz": 8.27}, "Ge": {"Vzz_1e21_V_per_m2": 4.95, "asymmetry": 0.59, "isotope": "73Ge", "quadrupole_coupling_size_MHz": 23.5, "highest_NQR_line_MHz": 3.8}}}, "ground_state": {"method": "r²SCAN", "program": "dft", "energy_above_hull_meV_per_atom": 0, "magnetic_order": "none"}, "notes_on_the_results": {"notes": ["At Li1, Li2 and Ge, a coarser mesh of k-points may change the gradient by up to a quarter, or by 0.04 × 10²¹ V/m² where it is small.", "The remaining notes are on the crystal's structure and ground state.", "The crystal's relaxation began in space group R3c with 26 atoms in the primitive cell, and ended within 0.03 Å of the higher symmetry of space group R-3c."]}, "run_times": {"this_property": ["r²SCAN single point with electric field gradients, 2 runs (26 atoms): 13 s (196 k-points) and 17 s (245 k-points) on 16 vCPUs (AMD EPYC)."]}}